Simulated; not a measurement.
{"formula": "Cu2HgSiSe4", "space_group": "Pmn2_1", "property": "second-order optical susceptibility", "method": {"name": "r²SCAN perturbation theory to third order, for the electrons at low frequency with the ions held", "program": "The DFT code, with our own scripts for the figures over directions", "known_error": "The error of these figures isn't known, since our tests against measurement counted no such run."}, "notes": ["The response has local fields but no excitons, and keeps r²SCAN's own gap, which is about 0.3 eV on its k-mesh, though a mesh can miss the band edges.", "Copper's filled 3d levels lie too high in r²SCAN, which often makes the gap far too narrow, so the electrons' response may be several times too large.", "The values leave out spin–orbit coupling.", "The remaining notes are on the crystal's structure and ground state.", "r²SCAN puts Cu's and Ag's filled d levels too high, so such a compound's gap is typically 0.6 to 1.1 eV too narrow, and can close."], "caution": "Some of these results are doubtful; see the notes after them.", "values": {"powder_d_pm_per_V": null, "largest_d_with_pump_and_harmonic_polarised_alike_pm_per_V": null}, "structure": {"cell": {"a": 8.035, "b": 6.81, "c": 6.589}, "sites": [["Cu", "4b", 0.2517, 0.1738, 0], ["Hg", "2a", 0, 0.6493, 0.002], ["Si", "2a", 0, 0.3214, 0.4939], ["Se", "2a", 0, 0.2886, 0.8426], ["Se", "2a", 0, 0.6492, 0.4066], ["Se", "4b", 0.2268, 0.1574, 0.3642]], "relaxed_in": "r²SCAN", "starting_structure": "a calculated one from the Materials Project"}, "ground_state": {"method": "r²SCAN", "program": "dft", "energy_above_hull_meV_per_atom": 0, "magnetic_order": "none"}, "notes_on_the_results": {"notes": ["This run failed a check, so its figures are only in these notes, as calculated, and aren't given as values. In r²SCAN the least direct gap is only 0.30 eV, under our limit of 0.7 eV, below which a response of third order depends strongly on the gap, and may not be converged.", "d = χ⁽²⁾/2 in pm/V, with x, y and z along a, b and c: d₃₁ = −98.3, d₃₃ = +59.9, d₃₂ = −10.5, and symmetry gives the rest.", "Kurtz and Perry's root mean square over orientations, as for a powder, is 63.8 pm/V. With the pump and its harmonic polarised alike, d reaches 103 pm/V, at θ = 58° from z and φ = 0° from x.", "The electrons' refractive index at low frequency is 3.274 for light polarised along a, 3.161 along b and 3.286 along c. Miller's ratio, the powder's d over the cube of the mean susceptibility of 9.50, is 0.074 pm/V. The run bounds its own numerical error at 0.39 pm/V in an entry of d."]}, "run_times": {"this_property": ["r²SCAN DFPT Raman tensors and χ⁽²⁾ with their ground state (16 atoms, 48 k-points, 392-point k-mesh for the density and further k-points of its own for the field's response): 70 min on 16 vCPUs (AMD EPYC)."]}}